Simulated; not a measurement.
{"formula": "K2FeGe3Se8", "space_group": "P2_1", "property": "relaxed structure and ground state", "method": {"name": "PBEsol", "program": "VASP 6.6.1", "in_general": "The crystal is relaxed with density functional theory in VASP, a plane-wave PAW code, using PBEsol, a GGA functional, with spin. DFT starts from a learned potential's guess (PET-MAD or PET-OMat) where that lies near the starting structure, and from the starting structure too where the guess goes far. A few collinear magnetic orders are tried wherever a moment survives, and the relaxation keeps the starting symmetry unless such an order lowers it. All this is at 0 K, for perfectly ordered crystals, without zero-point energy, spin–orbit coupling, a Hubbard U or long-range dispersion forces. VASP gives the energies, forces and stresses, and our own optimiser moves the atoms and the cell, with the stress corrected for the finite cutoff.", "caveats": ["The ground state's runs didn't search the filling of the open d or f shell, so a state of lower energy, perhaps with a gap, may have been missed."]}, "values": {"volume_Å3_per_atom": 27.76, "density_g_per_cm3": 4.2, "formation_energy_eV_per_atom": -0.492, "band_gap_eV": 0.0, "magnetic_order": "antiferromagnetic", "net_spin_moment_μB_per_formula_unit": 0.0, "largest_atomic_spin_moment_μB": 3.02}, "structure": {"cell": {"a": 7.388, "b": 12.128, "c": 17.442, "beta": 95.87}, "sites": [["K", "2a", 0.2193, 0, 0.0794], ["K", "2a", 0.2402, 0.6225, 0.5766], ["K", "2a", 0.2543, 0.678, 0.204], ["K", "2a", 0.2503, 0.9535, 0.6968], ["Fe", "2a", 0.007, 0.3163, 0.0911], ["Fe", "2a", 0.454, 0.8194, 0.3917], ["Ge", "2a", 0.0349, 0.2977, 0.5988], ["Ge", "2a", 0.2484, 0.2674, 0.9271], ["Ge", "2a", 0.2667, 0.2437, 0.2649], ["Ge", "2a", 0.2723, 0.3605, 0.4289], ["Ge", "2a", 0.305, 0.3878, 0.7689], ["Ge", "2a", 0.4821, 0.8327, 0.8941], ["Se", "2a", 0.014, 0.8962, 0.524], ["Se", "2a", 0.0178, 0.1741, 0.1871], ["Se", "2a", 0.0381, 0.7268, 0.033], ["Se", "2a", 0.0411, 0.4496, 0.6896], ["Se", "2a", 0.2233, 0.6843, 0.3931], ["Se", "2a", 0.2216, 0.9476, 0.8924], ["Se", "2a", 0.2322, 0.4347, 0.2993], ["Se", "2a", 0.2489, 0.4405, 0.0966], ["Se", "2a", 0.2693, 0.1951, 0.7989], ["Se", "2a", 0.2894, 0.4585, 0.8974], ["Se", "2a", 0.2981, 0.1701, 0.3942], ["Se", "2a", 0.307, 0.1933, 0.6019], ["Se", "2a", 0.4109, 0.9262, 0.2742], ["Se", "2a", 0.4399, 0.717, 0.7789], ["Se", "2a", 0.4755, 0.9407, 0.5016], ["Se", "2a", 0.5041, 0.1941, 0.0053]], "relaxed_in": "PBEsol", "starting_structure": "a calculated one from the Materials Project", "before_relaxation": {"space_group": "P2_1", "cell": {"a": 7.582, "b": 12.625, "c": 17.846, "beta": 95.96}, "sites": [["K", "2a", 0.2229, 0, 0.0796], ["K", "2a", 0.2371, 0.6272, 0.5769], ["K", "2a", 0.2416, 0.6771, 0.2055], ["K", "2a", 0.258, 0.961, 0.6949], ["Fe", "2a", 0.0072, 0.3177, 0.0915], ["Fe", "2a", 0.4475, 0.8212, 0.3933], ["Ge", "2a", 0.0466, 0.2978, 0.5969], ["Ge", "2a", 0.2521, 0.2724, 0.9267], ["Ge", "2a", 0.2663, 0.2475, 0.2649], ["Ge", "2a", 0.2718, 0.3609, 0.4273], ["Ge", "2a", 0.3112, 0.3852, 0.7688], ["Ge", "2a", 0.4876, 0.8374, 0.8935], ["Se", "2a", 0.0084, 0.8927, 0.5247], ["Se", "2a", 0.0278, 0.1772, 0.1863], ["Se", "2a", 0.0289, 0.7333, 0.034], ["Se", "2a", 0.0569, 0.4449, 0.6875], ["Se", "2a", 0.2132, 0.6924, 0.3937], ["Se", "2a", 0.2235, 0.943, 0.8922], ["Se", "2a", 0.2246, 0.4322, 0.2998], ["Se", "2a", 0.2452, 0.4403, 0.0973], ["Se", "2a", 0.2774, 0.1991, 0.8014], ["Se", "2a", 0.2897, 0.4571, 0.894], ["Se", "2a", 0.2993, 0.1762, 0.3925], ["Se", "2a", 0.3161, 0.1976, 0.6], ["Se", "2a", 0.4106, 0.922, 0.2736], ["Se", "2a", 0.4441, 0.7281, 0.7779], ["Se", "2a", 0.4829, 0.9402, 0.5033], ["Se", "2a", 0.4987, 0.2022, 0.0069]]}}, "notes_on_the_results": {"notes": ["Relaxed K₂FeGe₃Se₈: space group P2_1, 56 atoms in the primitive cell, 27.76 Å³ per atom, 4.20 g/cm³", "Neighbours: K1 has 8 Se at 3.28 to 3.85 Å [1 more Se at 4.26 Å]. K2 has 9 Se at 3.28 to 4.21 Å and 2 Ge at 4.09 and 4.11 Å [1 more Se at 4.48 Å]. K3 has 7 Se at 3.29 to 3.87 Å and 1 Fe at 3.85 Å [1 more Se at 4.23 Å]. K4 has 8 Se at 3.39 to 3.94 Å [2 more Se at 4.51 to 4.63 Å]. Fe1 and Fe2 have 4 Se at 2.33 to 2.42 Å [FeSe₄ tetrahedron, angles 95 to 118°]. Ge1, Ge2, Ge3, Ge4, Ge5 and Ge6 have 4 Se at 2.33 to 2.45 Å [GeSe₄ tetrahedron, angles 97 to 117°]. Se1, Se7 and Se9 have 2 Ge at 2.39 to 2.45 Å (82 to 99° apart) and 3 K at 3.40 to 3.87 Å. Se2, Se8 and Se12 have 1 Ge at 2.33 to 2.37 Å, 1 Fe at 2.33 to 2.40 Å (Ge–Se–Fe 97 to 107°) and 1 K at 3.28 to 3.43 Å. Se3 has 1 Ge at 2.35 Å, 1 Fe at 2.41 Å (Ge–Se–Fe 97°) and 3 K (1 at 3.29, 1 at 3.63 and 1 at 3.78 Å). Se4 and Se16 have 2 Ge at 2.39 to 2.43 Å (96 to 97° apart) and 1 K at 3.32 to 3.49 Å. Se5, Se6 and Se13 have 1 Fe at 2.36 to 2.42 Å, 1 Ge at 2.35 to 2.37 Å (Fe–Se–Ge 97 to 101°) and 2 K at 3.28 to 3.66 Å. Se10 has 2 Ge at 2.40 and 2.41 Å (83° apart) and 2 K at 3.65 and 3.85 Å. Se11 and Se14 have 2 Ge at 2.39 to 2.44 Å (83 to 98° apart) and 2 K (1 at 3.44 to 3.45 and 1 at 3.86 to 4.10 Å). Se15 has 1 Ge at 2.33 Å, 1 Fe at 2.41 Å (Ge–Se–Fe 98°) and 2 K at 3.42 and 3.94 Å. The shortest Ge–Ge distance is 3.19 Å, Fe–Ge 3.53 Å and K–Ge 3.96 Å.", "DFT ends in this structure both from the starting structure and from a learned potential's guess.", "Formation energy: −0.492 eV per atom, from bcc K (space group Im-3m), hcp Fe (space group P6_3/mmc, antiferromagnetic in PBEsol, unlike the real metal; PBEsol puts this form 36 meV per atom lower than bcc Fe), Ge (space group Fd-3m) and trigonal Se (space group P3_121).", "Magnetism: undecided, since a doubled cell would be over our limit of 80 atoms, and so spins that are one cell apart couldn't be opposed, as in Fe–Fe pairs at 7.39 Å. The results here are for the lowest order that was found without doubling the cell, which is antiferromagnetic, with no net moment. Spins are opposed in all of the Fe1–Fe1 pairs at 6.84 Å and in all of the Fe2–Fe2 pairs at 7.14 Å. The spins form alternating (110) layers, 2.9 to 3.4 Å apart. The moments within atomic spheres, whose radii are about 0.4 of each atom's shortest bond and so grow with it, are Fe1 ±3.02, Fe2 ±3.02, Se2 ±0.06, Se3 ±0.06, Se5 ±0.06, Se6 ±0.06, Se8 ±0.07, Se12 ±0.07, Se13 ±0.06, Se15 ±0.06 μB. With these spins parallel, the net moment is 4.00 μB per formula unit, which counts the spin outside the spheres too.", "This is the lowest state found from five collinear starts. On the structure relaxed from parallel spins, rougher runs with fewer k-points give the states these energies in meV per Fe, by the share of pairs that are opposed: this order (all of Fe1–Fe1 at 6.84 Å and none of Fe1–Fe2 at 8.44 Å), −8.9; none of Fe1–Fe1 at 6.84 Å and all of Fe1–Fe2 at 8.44 Å, −7.8; all of Fe1–Fe1 at 6.84 Å and all of Fe1–Fe2 at 8.44 Å, −6.5; parallel, 0. With the full k-points, and relaxed only where that promised a gain, this state lies 8.2 meV per Fe below parallel spins. Relaxing this order promised next to no gain, so its structure is the one to which the parallel start relaxed. The list leaves out the state without moments, which lies at +1226.", "Band gap (PBEsol): none, or under 0.05 eV, as the valence and conduction bands touch or nearly do. They are at most 0.02 eV apart, and the search goes no further. The density of states at the Fermi level, averaged over about 0.1 eV, is 0.15 per eV per atom."]}, "run_times": {"this_calculation": ["The learned potential PET-OMat, first guess at the structure, which DFT may not use (56 atoms): 21 s on 4 vCPUs (AMD EPYC).", "VASP, PBEsol single point, 11 runs (56 atoms): from 11 min (4 k-points, spin-polarised, light settings) to 2.2 h (36 k-points, spin-polarised) on 32 vCPUs, summing to 11 h.", "The learned potential PET-OMat, finite-difference Hessian to precondition DFT's relaxation, 2 runs (56 atoms): 28 to 30 s each on 4 vCPUs.", "VASP, PBEsol relaxation, 2 runs (56 atoms, spin-polarised): 2.3 h (6 k-points, 6 steps) and 5.0 h (16 k-points, 7 steps) on 32 vCPUs (AMD EPYC).", "VASP, PBEsol single point with band energies (56 atoms, 36 k-points, bands at 108 k-points, spin-polarised): 5.7 h on 32 vCPUs (Intel Xeon).", "Together these used 760 vCPU-hours."]}}